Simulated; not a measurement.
{"formula": "Cr2RhN", "space_group": "R3m", "property": "orbital make-up of the electronic states", "method": {"name": "r²SCAN, with Löwdin's projections of the states", "program": "our DFT code", "known_error": "In our tests on 61 crystals, our DFT code and VASP agreed within 0.05 eV on a centre and 1 point on a share nine times in ten, but another choice of orbitals often changes a share by 10 to 60% of itself, and typically moves a centre by 0.1 eV, or by 0.3 for an early metal's d and 0.7 for a metal's p."}, "notes": ["Our DFT code projects the states on free atoms' orbitals, made orthogonal by Löwdin's method, and our own script averages over energy, so counts and shares are approximate.", "A shell's centre is the mean energy of the middle 80% of its filled states, over all its element's atoms, and its marks are the means around their 10% and 90% points. Its count includes its share of the bonds, so a formally empty shell has one too.", "What a shell has below the lowest energy that is counted, as in the 2s bands of N, O and F, is left out, so its count can be short.", "Energies are from the Fermi level, and states are counted down to −12 eV. A shell may have gaps between its marks, so its centre is a mean and needn't be a level. Weight in a distant band can pull a mark far out, and the centre too.", "Densities of states are of both spins, and are converged to about 5%, except beside narrow peaks and in dips. Those at the Fermi level are averaged over about 0.1 eV, so beside a steep edge they take in its tail.", "The rest of the states lies in shells that aren't named, such as most elements' outer s, or in no orbital, as between the atoms. Most metals' empty p shells aren't projected on, so their neighbours' counts and shares take in part of that weight.", "The remaining notes are on the crystal's structure and ground state.", "A non-collinear magnetic order, of which none was calculated, may be lower.", "r²SCAN can give a metal moments that are too large, or that the real one lacks, and can choose the wrong order."], "caution": "The crystal's structure or ground state is in some doubt; see the notes after the results.", "values": {"filled_shells": {"Cr 3d": {"electrons_per_atom": 4.7, "centre_eV": -2.6, "lower_mark_eV": -6.0, "upper_mark_eV": -0.6}, "Rh 4d": {"electrons_per_atom": 8.2, "centre_eV": -2.94, "lower_mark_eV": -4.7, "upper_mark_eV": -0.9}, "N 2p": {"electrons_per_atom": 4.2, "centre_eV": -5.71, "lower_mark_eV": -7.5, "upper_mark_eV": -2.4}}, "states_at_the_fermi_level_per_eV_per_atom": 0.56, "mean_states_per_eV_per_atom_in_ranges_from_the_fermi_level": {"−1.5 to 0 eV": 0.9, "−0.3 to 0 eV": 0.6, "0 to 0.3 eV": 0.64, "0 to 1.5 eV": 0.67}, "shares_at_the_fermi_level_percent": {"Cr 3d": 54, "Rh 4d": 33, "N 2p": 6, "the rest": 8}, "states_at_the_fermi_level_per_eV_per_atom_of_its_element": {"Cr 3d": 0.6, "Rh 4d": 0.74, "N 2p": 0.13}}, "structure": {"cell": {"a": 2.777, "c": 20.029}, "sites": [["Cr", "3a", 0, 0, 0], ["Cr", "3a", 0, 0, 0.2119], ["Rh", "3a", 0, 0, 0.4397], ["N", "3a", 0, 0, 0.6047]], "relaxed_in": "r²SCAN", "starting_structure": "a calculated one from the Alexandria database"}, "ground_state": {"method": "r²SCAN", "program": "our DFT code", "energy_above_hull_meV_per_atom": 112, "magnetic_order": "antiferromagnetic"}, "notes_on_the_results": {"notes": ["Within 1.5 eV of the Fermi level the density of states, per eV and atom and averaged over about 0.1 eV, is highest (1.17) at −1.10 eV. Within 1.5 eV of the Fermi level it is lowest (0.53) at −0.10 eV.", "The remaining notes are on the crystal's structure and ground state.", "In its magnetic order, a distortion strains the crystal by up to 0.7% and shifts atoms by up to 0.08 Å, which is averaged out in the structure that is given."]}, "run_times": {"this_property": ["Our DFT code, r²SCAN single point with density of states (16 atoms, 392 k-points, 2,366-point k-mesh for the density of states, spin-polarised): 3.8 min on 16 vCPUs (AMD EPYC)."]}}